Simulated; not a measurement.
{"formula": "RbCaInCl6", "space_group": "P-31c", "property": "orbital make-up of the electronic states", "method": {"name": "r²SCAN+rVV10, with Löwdin's projections of the states", "program": "our DFT code", "known_error": "In our tests on 61 crystals, our DFT code and VASP agreed within 0.05 eV on a centre and 1 point on a share nine times in ten, but another choice of orbitals often changes a share by 10 to 60% of itself, and typically moves a centre by 0.1 eV, or by 0.3 for an early metal's d and 0.7 for a metal's p."}, "notes": ["Our DFT code projects the states on free atoms' orbitals, made orthogonal by Löwdin's method, and our own script averages over energy, so counts and shares are approximate.", "A shell's centre is the mean energy of the middle 80% of its filled states, over all its element's atoms, and its marks are the means around their 10% and 90% points. Its count includes its share of the bonds, so a formally empty shell has one too.", "Energies are from the valence-band top, and states are counted down to −17 eV. A shell may have gaps between its marks, so its centre is a mean and needn't be a level. Weight in a distant band can pull a mark far out, and the centre too.", "The shares of the highest filled and the lowest empty state are means over any states that are degenerate with them. Those within 0.3 eV can differ, since a flatter band nearby can outweigh that state.", "The rest of the states lies in shells that aren't named, such as most elements' outer s, or in no orbital, as between the atoms. Most metals' empty p shells aren't projected on, so their neighbours' counts and shares take in part of that weight.", "The empty d shell of Ca is projected on for the shares, and not for the counts.", "The d shell of Ca is wide enough to take in part of the neighbours' states, so its weight in the filled states can be too high.", "These states are calculated without spin–orbit coupling, which would split In 5p and Rb 4p.", "The remaining notes are on the crystal's structure and ground state.", "The gap of a halide in r²SCAN+rVV10 is typically 25 to 35% too narrow, by our tests."], "structure": {"cell": {"a": 6.881, "c": 13.81}, "sites": [["Rb", "2b", 0, 0, 0], ["Ca", "2c", "1/3", "2/3", 0.25], ["In", "2d", "2/3", "1/3", 0.25], ["Cl", "12i", 0.0216, 0.3825, 0.643]], "relaxed_in": "r²SCAN+rVV10", "starting_structure": "a calculated one from the Alexandria database"}, "values": {"filled_shells": {"Rb 4p": {"electrons_per_atom": 6.0, "centre_eV": -7.93, "lower_mark_eV": -7.9, "upper_mark_eV": -7.9}, "In 5s": {"electrons_per_atom": 0.8, "centre_eV": -5.5, "lower_mark_eV": -13.6, "upper_mark_eV": -4.0}, "In 5p": {"electrons_per_atom": 1.4, "centre_eV": null, "lower_mark_eV": null, "upper_mark_eV": -2.0}, "Cl 3p": {"electrons_per_atom": 5.6, "centre_eV": -0.83, "lower_mark_eV": -2.3, "upper_mark_eV": -0.1}}, "shares_within_0.3_eV_of_the_valence_band_top_percent": {"Cl 3p": 98, "Ca 3d": 1, "the rest": 1}, "shares_within_0.3_eV_of_the_conduction_band_bottom_percent": {"In 5s": 49, "Cl 3p": 29, "Ca 3d": 6, "the rest": 15}, "shares_of_the_highest_filled_state_percent": {"Cl 3p": 99, "Ca 3d": 1}, "shares_of_the_lowest_empty_state_percent": {"In 5s": 43, "Cl 3p": 23, "Ca 3d": 5, "the rest": 28}}, "ground_state": {"method": "r²SCAN+rVV10", "program": "our DFT code", "energy_above_hull_meV_per_atom": 23, "magnetic_order": "none"}, "notes_on_the_results": {"notes": ["Part of In 5p lies far down, among the s bands, which pull its lower mark down to −13.2 eV, and can pull its centre too, which comes out at −6.51 eV, so neither is given as a value.", "The highest energy at which Rb 4p holds most of the states is −7.90 eV, and the next band begins 3.75 eV above that."]}, "run_times": {"this_property": ["Our DFT code, r²SCAN+rVV10 single point with density of states, 2 runs (18 atoms, 75 k-points, 400-point k-mesh for the density of states): 39 to 57 s each on 16 vCPUs (Intel Xeon).", "Of these, the runs added for the analysis of the shells (methods run: r²SCAN+rVV10) used 10 vCPU-minutes.", "Of these, the runs added for the analysis of the band edges (methods run: r²SCAN+rVV10) used 15 vCPU-minutes.", "A calculation may also rest on runs that weren't added for it."]}}